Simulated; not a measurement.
{"formula": "Sr3P6O6N8", "space_group": "P-3", "property": "core-level binding energy in X-ray photoemission", "of": {"line": "P 2p3/2"}, "method": {"name": "HSE06 without the valence electrons' spin–orbit coupling, with a core electron taken out of one atom in a supercell of 69 atoms, and the valence electrons relaxed (ΔSCF)", "program": "dft", "known_error": "In our tests without moments, this calculation in HSE06 missed 25 measured lines of B to Ti by 0.45 eV on average, mostly on the low side."}, "notes": ["The hole leaves the supercell charged. The DFT code adds 0.63 eV for its periodic images, with the electrons' permittivity of 3.3 to 3.6 that it gives in r²SCAN.", "Counted from the valence band's top, an energy tells as much of that top as of the atom's charge, and a spectrum that is counted from the Fermi level would lie higher.", "The energies are the calculation's own, with no measured line to set their scale. In the supercell, the DFT code's search for a lower state of the electrons was off. Satellites, vibrations and surfaces are left out.", "The remaining notes are on the crystal's structure and ground state.", "The gap in r²SCAN is typically 20 to 30% too narrow, by our tests."], "structure": {"cell": {"a": 7.312, "c": 6.031}, "sites": [["Sr", "1a", 0, 0, 0], ["Sr", "2d", "1/3", "2/3", 0.1158], ["P", "6g", 0.176, 0.3982, 0.6104], ["O", "6g", 0.0739, 0.3641, 0.8387], ["N", "2d", "1/3", "2/3", 0.58], ["N", "6g", 0.0275, 0.3302, 0.3942]], "relaxed_in": "r²SCAN", "starting_structure": "a measured one from the Crystallography Open Database"}, "values": {"binding_energy_from_the_valence_band_top_eV": 130.89, "counted_from": "the valence band's top"}, "ground_state": {"method": "r²SCAN", "program": "dft", "energy_above_hull_meV_per_atom": 0, "magnetic_order": "none"}, "notes_on_the_results": {"notes": ["The same calculation in plain r²SCAN gives 133.35 eV. Part of that difference is the core's own, and alike in all of the element's crystals."]}, "run_times": {"this_property": ["HSE06 single point (23 atoms, 3×3×3 k-mesh): 14 s on 16 vCPUs (AMD EPYC).", "r²SCAN DFPT permittivity and Born charges with their ground state (23 atoms, 4×4×4 k-mesh, 4×4×4 k-mesh for the density and further k-points of its own for the field's response): 11 s on 16 vCPUs (AMD EPYC).", "pydefect, image-charge correction: 2 s on 4 vCPUs (Intel Xeon).", "HSE06 ΔSCF core-level binding energy from a ground state and a spin-polarised core-hole run (69 atoms, 9 k-points): 11 min on 32 vCPUs (Intel Xeon).", "r²SCAN single point (23 atoms, 3×3×3 k-mesh): 7 s on 4 vCPUs (AMD EPYC).", "r²SCAN ΔSCF core-level binding energy from a ground state and a spin-polarised core-hole run (69 atoms, 9 k-points): 52 s on 16 vCPUs (AMD EPYC).", "Together these used 6.4 vCPU-hours."]}}